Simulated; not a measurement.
{"formula": "MnPdGe", "space_group": "Pnma", "property": "altermagnetism and spin splitting", "method": {"name": "r²SCAN", "program": "dft", "known_error": "Its classing of a given order agreed with a second analysis for all 137 antiferromagnets in our tests, so it is as sure as the calculated order and structure."}, "notes": ["The remaining notes are on the crystal's structure and ground state.", "r²SCAN can give a metal moments that are too large, or that the real one lacks, and can choose the wrong order.", "r²SCAN's large moments on Mn made several metals' volumes over 5% too large in our tests."], "caution": "The crystal's structure or ground state is in some doubt; see the notes after the results.", "values": {"is_altermagnet": false, "largest_spin_moment_within_a_sphere_μB": 3.95, "best_other_order_less_best_altermagnet_meV_per_magnetic_atom": -49}, "structure": {"cell": {"a": 6.212, "b": 3.936, "c": 7.589}, "sites": [["Mn", "4c", 0.0356, 0.25, 0.1814], ["Pd", "4c", 0.155, 0.25, 0.5616], ["Ge", "4c", 0.2498, 0.25, 0.8768]], "relaxed_in": "r²SCAN", "starting_structure": "a calculated one from the Open Quantum Materials Database"}, "ground_state": {"method": "r²SCAN", "program": "dft", "energy_above_hull_meV_per_atom": 21, "magnetic_order": "antiferromagnetic", "kind_of_order_is_decided_in_this_method": false}, "notes_on_the_results": {"notes": ["In the calculated order, spins are opposed in half of the Mn–Mn pairs at 3.28 Å and in none at 3.41 Å. The real crystal's pattern can be another.", "It isn't an altermagnet, since a translation takes one spin's atoms to the other's, which makes the two spins' bands the same at every k-point. Of the orders that were searched, the best altermagnet lies 49 meV per Mn higher. That compares the best order of each sort on the structure and k-points of the search's rougher runs, and so leaves out what each gains by relaxing.", "The remaining notes are on the crystal's structure and ground state.", "The crystal lies 21 meV per atom above another structure of this formula, a measured one (COD 1535991) in space group P-62m.", "The magnetic order is undecided, since the lowest states are too close to rank with confidence.", "In its magnetic order, a distortion shifts atoms by up to 0.02 Å, which is averaged out in the structure that is given."]}}